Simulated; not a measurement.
{"formula": "Rb2KZnBr5", "space_group": "I4/mcm", "property": "effective masses", "method": {"name": "r²SCAN+rVV10 without spin–orbit coupling or phonons, as the bare bands' conductivity masses, averaged over each edge's carriers at 300 K", "program": "The DFT code and BoltzTraP2 26.3.1", "known_error": "We have no test on bands as narrow as its holes', whose masses depend strongly on the functional, and whose real carriers often hop as small polarons, while in our tests the electrons' masses of 12 semiconductors were 8% off HSE06's."}, "notes": ["A carrier's mass is the harmonic mean over directions.", "The distance to the next band is the least at one k-point, among the states within 0.1 eV of the edge.", "A density-of-states mass gives the effective density of states at 300 K, and can lie under the conductivity mass where a band isn't parabolic.", "Coordinates of k are in the reciprocal axes of the conventional cell.", "The remaining notes are on the crystal's structure and ground state.", "The gap of a halide in r²SCAN+rVV10 is typically 25 to 35% too narrow, by our tests."], "values": {"electron_mass_mₑ": 0.4, "electron_masses_by_direction_mₑ": {"in the ab plane": 0.41, "along c": 0.37}, "electron_density_of_states_mass_mₑ": 0.39, "effective_density_of_conduction_states_at_300_K_per_cm3": 6e+18, "conduction_bottom_at": "Γ", "distance_to_the_next_conduction_band_eV": 1.14, "hole_mass_mₑ": 4.0, "hole_masses_by_direction_mₑ": {"in the ab plane": 3.7, "along c": 4.7}, "hole_density_of_states_mass_mₑ": 3.3, "effective_density_of_valence_states_at_300_K_per_cm3": 1.5e+20, "valence_top_at": "zone-boundary point k = (0, 0, 1)", "distance_to_the_next_valence_band_eV": 0.0}, "structure": {"cell": {"a": 8.993, "c": 14.765}, "sites": [["Rb", "8h", 0.1548, 0.6548, 0], ["K", "4a", 0, 0, 0.25], ["Zn", "4b", 0, 0.5, 0.25], ["Br", "4c", 0, 0, 0], ["Br", "16l", 0.1508, 0.6508, 0.3471]], "relaxed_in": "r²SCAN+rVV10", "starting_structure": "a calculated one from the Alexandria database"}, "ground_state": {"method": "r²SCAN+rVV10", "program": "dft", "energy_above_hull_meV_per_atom": 18, "magnetic_order": "none"}, "run_times": {"this_property": ["r²SCAN+rVV10 single point with band energies, 6 runs (18 atoms, 16 k-points): from 7 s (bands at 12 k-points) to 77 s (bands at 320 k-points) on 16 vCPUs (Intel Xeon), summing to 3.0 min.", "BoltzTraP2, band interpolation and Boltzmann transport (18 atoms, 7 bands, 159 irreducible k-points): 5 s on 4 vCPUs (Intel Xeon).", "Together these used 48 vCPU-minutes."]}}